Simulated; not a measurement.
{"formula": "SrCa2Pd", "space_group": "Cmcm", "property": "plasma frequency and Fermi velocity", "method": {"name": "r²SCAN", "program": "The DFT code and BoltzTraP2 26.3.1", "known_error": "In our tests on 28 metals, its plasma frequencies missed the measured ones by 13% in the median and were mostly too high, most of all in the magnets Fe and FeSn, at 1.7 and 2.6 times the measured."}, "notes": ["BoltzTraP2 interpolated the bands from 2392 irreducible k-points. The sums over the Fermi surface are at 300 K, without spin–orbit coupling. The plasma frequency is Drude's, unscreened. All electrons are taken to have one mean free path λ, which isn't calculated. Correlations that make electrons heavier are left out."], "values": {"plasma_frequency_eV": 2.55, "rms_fermi_velocity_1e5_m_per_s": 4.09, "resistivity_times_mean_free_path_1e-16_ohm_m2": 33.0, "lowest_plasma_frequency_eV": 2.2, "highest_plasma_frequency_eV": 2.89, "resistivity_times_mean_free_path_along_best_axis_1e-16_ohm_m2": 26.1, "resistivity_times_mean_free_path_along_worst_axis_1e-16_ohm_m2": 42.9}, "structure": {"cell": {"a": 4.197, "b": 13.276, "c": 9.77}, "sites": [["Sr", "4c", 0, 0.076, 0.25], ["Ca", "8f", 0, 0.3475, 0.0691], ["Pd", "4c", 0, 0.752, 0.25]], "relaxed_in": "r²SCAN", "starting_structure": "a calculated one from the Alexandria database"}, "ground_state": {"method": "r²SCAN", "program": "dft", "energy_above_hull_meV_per_atom": 21, "magnetic_order": "none"}, "notes_on_the_results": {"notes": ["The plasma frequency is 2.89 eV along b, 2.51 along a and 2.20 along c, with a root mean square of 2.55. On their own k-mesh, these sums have 0.51 states per eV and atom at the Fermi level.", "The resistivity times λ is 26.1 × 10⁻¹⁶ Ω m² along b, 34.0 along a and 42.9 along c, with a harmonic mean of 33.0."]}, "run_times": {"this_property": ["r²SCAN single point with band energies (8 atoms, 160 k-points, bands at 66 k-points): 29 s on 4 vCPUs (AMD EPYC).", "r²SCAN single point with band energies, 9 runs (8 atoms, 160 k-points): from 12 s (bands at 144 k-points) to 25 s (bands at 1,196 k-points) on 16 vCPUs (AMD EPYC), summing to 2.7 min.", "BoltzTraP2, band interpolation and Boltzmann transport, 5 runs (8 atoms, 6 bands): from 4 s (66 irreducible k-points) to 36 s (2,392 irreducible k-points) on 4 vCPUs (AMD EPYC), summing to 57 s.", "Together these used 49 vCPU-minutes."]}}